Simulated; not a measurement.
{"formula": "FeNi14Al", "space_group": "Amm2", "property": "plasma frequency and Fermi velocity", "method": {"name": "r²SCAN", "program": "The DFT code and BoltzTraP2 26.3.1", "known_error": "In our tests on 28 metals, its plasma frequencies missed the measured ones by 13% in the median and were mostly too high, most of all in the magnets Fe and FeSn, at 1.7 and 2.6 times the measured."}, "notes": ["BoltzTraP2 interpolated the bands from 10268 irreducible k-points. The sums over the Fermi surface are at 300 K, without spin–orbit coupling. The plasma frequency is Drude's, unscreened. All electrons are taken to have one mean free path λ, which isn't calculated. Correlations that make electrons heavier are left out.", "These are the figures of the magnetic order that is given, and can change much with that order.", "The remaining notes are on the crystal's structure and ground state.", "r²SCAN puts the magnetic metals Cr, Fe and Co too low in energy beside many of their compounds, so one that has been made can seem unstable, most of all where that element is among its competing phases.", "r²SCAN can give a metal moments that are too large, or that the real one lacks, and can choose the wrong order."], "structure": {"cell": {"a": 8.086, "b": 4.994, "c": 8.512}, "sites": [["Fe", "2a", 0, 0, 0], ["Ni", "2b", 0.5, 0, 0.1622], ["Ni", "2b", 0.5, 0, 0.6624], ["Ni", "4c", 0.2502, 0, 0.832], ["Ni", "4c", 0.2512, 0, 0.3311], ["Ni", "4d", 0, 0.2485, 0.7505], ["Ni", "4e", 0.5, 0.2497, 0.4115], ["Ni", "8f", 0.2505, 0.2494, 0.081], ["Al", "2a", 0, 0, 0.4999]], "relaxed_in": "r²SCAN", "starting_structure": "a calculated one from the Alexandria database"}, "values": {"plasma_frequency_eV": 4.98, "rms_fermi_velocity_1e5_m_per_s": 3.11, "resistivity_times_mean_free_path_1e-16_ohm_m2": 8.86, "lowest_plasma_frequency_eV": 4.55, "highest_plasma_frequency_eV": 5.28, "resistivity_times_mean_free_path_along_best_axis_1e-16_ohm_m2": 7.12, "resistivity_times_mean_free_path_along_worst_axis_1e-16_ohm_m2": 13.1, "spin_polarisation_of_current_percent": 65}, "ground_state": {"method": "r²SCAN", "program": "dft", "energy_above_hull_meV_per_atom": 66, "magnetic_order": "ferromagnetic"}, "notes_on_the_results": {"notes": ["The plasma frequency is 5.28 eV along b, 5.08 along c and 4.55 along a, with a root mean square of 4.98.", "The resistivity times λ is 7.12 × 10⁻¹⁶ Ω m² along b, 8.22 along c and 13.1 along a, with a harmonic mean of 8.86.", "The mean plasma frequency is 4.53 eV for the majority spin and 2.07 eV for the minority spin, which add in squares. In these sums the two spins have 0.17 and 0.88 states per eV and atom, with root-mean-square velocities of 6.96 and 1.42 × 10⁵ m/s. With one relaxation time, the current's spin polarisation is 65%, in favour of the majority spin."]}, "run_times": {"this_property": ["r²SCAN single point with band energies, 74 runs (16 atoms, 1,372 k-points, spin-polarised): from 2.3 min to 7.8 min (both of those: bands at 263 k-points) on 16 vCPUs, summing to 5.9 h.", "BoltzTraP2, band interpolation and Boltzmann transport, 4 runs (16 atoms, 27 bands): from 19 s (93 irreducible k-points) to 34 s (1,379 irreducible k-points) on 4 vCPUs, summing to 1.9 min.", "BoltzTraP2, band interpolation and Boltzmann transport, 2 runs (16 atoms, 27 bands): 66 s (3,726 irreducible k-points) and 7.8 min (10,268 irreducible k-points) on 32 vCPUs (AMD EPYC).", "Together these used 99 vCPU-hours."]}}